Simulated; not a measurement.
{"formula": "Ba3Pd2In3", "space_group": "Cmcm", "property": "Bader charges", "method": {"name": "r²SCAN, with Bader's analysis of the density", "program": "our DFT code", "known_error": "In our tests on over 100 crystals, our DFT code's and VASP's mean charges of an element differed by 0.01 e in the median, and by about 0.3 e at most, in perchlorates, where our DFT code's match a calculation with all the electrons."}, "notes": ["Sites are numbered by element in the order of the structure's list, and are given only where an element's atoms differ by 0.05 e or more.", "A Bader charge is not an oxidation state: in a salt it's usually smaller, and in an alloy it also counts how the atoms share the space.", "Our own script averages the atoms' charges, and gives any maximum of the density on a bond between two like atoms of a non-metal or metalloid to those atoms.", "Electrons between the atoms, as in an electride, count as an atom's unless the density has a maximum there."], "values": {"mean_charges_e": {"Ba": 1.16, "Pd": -1.09, "In": -0.43}, "charges_of_unlike_sites_e": {"In1": -0.82, "In2": -0.23}, "mean_basin_volumes_Å3": {"Ba": 30.6, "Pd": 29.0, "In": 33.6}}, "structure": {"cell": {"a": 4.542, "b": 12.445, "c": 17.729}, "sites": [["Ba", "4c", 0, 0.1597, 0.25], ["Ba", "8f", 0, 0.4509, 0.1039], ["Pd", "8f", 0, 0.2565, 0.6132], ["In", "4c", 0, 0.8639, 0.25], ["In", "8f", 0, 0.1744, 0.0365]], "relaxed_in": "r²SCAN", "starting_structure": "a calculated one from the Alexandria database"}, "ground_state": {"method": "r²SCAN", "program": "our DFT code", "energy_above_hull_meV_per_atom": 34, "magnetic_order": "none"}, "run_times": {"this_property": ["Our DFT code, r²SCAN single point with Bader charges (16 atoms, 192 k-points): 24 s on 16 vCPUs (AMD EPYC)."]}}